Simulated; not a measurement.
{"formula": "Ti5Ga3", "space_group": "I4/mcm", "property": "Bader charges", "method": {"name": "r²SCAN, with Bader's analysis of the density", "program": "our DFT code", "known_error": "In our tests on over 100 crystals, our DFT code's and VASP's mean charges of an element differed by 0.01 e in the median, and by about 0.3 e at most, in perchlorates, where our DFT code's match a calculation with all the electrons."}, "notes": ["Sites are numbered by element in the order of the structure's list, and are given only where an element's atoms differ by 0.05 e or more.", "A Bader charge is not an oxidation state: in a salt it's usually smaller, and in an alloy it also counts how the atoms share the space.", "Our own script averages the atoms' charges, and gives any maximum of the density on a bond between two like atoms of a non-metal or metalloid to those atoms.", "Electrons between the atoms, as in an electride, count as an atom's unless the density has a maximum there.", "The remaining notes are on the crystal's structure and ground state.", "r²SCAN can give a metal moments that are too large, or that the real one lacks, and can choose the wrong order."], "caution": "The crystal's structure or ground state is in some doubt; see the notes after the results.", "structure": {"cell": {"a": 10.221, "c": 4.963}, "sites": [["Ti", "4b", 0, 0.5, 0.25], ["Ti", "16k", 0.0783, 0.2233, 0], ["Ga", "4a", 0, 0, 0.25], ["Ga", "8h", 0.1633, 0.6633, 0]], "relaxed_in": "r²SCAN", "starting_structure": "a calculated one from the Materials Project"}, "values": {"mean_charges_e": {"Ti": 0.98, "Ga": -1.64}, "charges_of_unlike_sites_e": {"Ti1": 0.77, "Ti2": 1.04, "Ga1": -1.43, "Ga2": -1.74}, "mean_basin_volumes_Å3": {"Ti": 12.6, "Ga": 22.2}}, "ground_state": {"method": "r²SCAN", "program": "our DFT code", "energy_above_hull_meV_per_atom": 0, "magnetic_order": "antiferromagnetic", "kind_of_order_is_decided_in_this_method": false}, "notes_on_the_results": {"notes": ["The remaining notes are on the crystal's structure and ground state.", "Learned potentials relaxed some other structures of this formula and put them higher, and DFT didn't calculate them, so one may still be lower.", "The magnetic order is undecided, since the lowest states are too close to rank with confidence.", "In its magnetic order, a distortion shifts atoms by up to 0.01 Å, which is averaged out in the structure that is given."]}, "run_times": {"this_property": ["Our DFT code, r²SCAN single point with Bader charges (32 atoms, 180 k-points, spin-polarised): 83 s on 16 vCPUs (AMD EPYC)."]}}